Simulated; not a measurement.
{"formula": "ScTe2", "space_group": "Immm", "property": "phonon-limited electrical resistivity", "method": {"name": "Harmonic phonons and their coupling to the electrons by linear response in PBEsol, with spin–orbit coupling, and then the Boltzmann equation, whose result our own script scales to the converged plasma energy", "program": "dft", "known_error": "In our tests on 16 heavy metals it gave 0.6 to 1.3 times the measured resistivities, and typically 0.85 times."}, "notes": ["The mesh of phonons stands for a supercell 12 Å wide. The electrons' smearing of 0.4 eV, with which the phonons were calculated, can hide a weak charge-density wave. For the sums over the Fermi surface, the phonons and their coupling were interpolated onto a much denser mesh.", "The resistivity that is given without an axis is the inverse of the conductivity's mean over directions, the mean free path is a mean too, and the plasma energy a root mean square.", "In our tests on 19 superconductors, which were without spin–orbit coupling, λ in PBEsol missed the value inferred from experiment by a factor of 1.4 on average.", "It's in PBEsol since we don't run r²SCAN's linear response with spin–orbit coupling."], "caution": "Some of these results are doubtful; see the notes after them.", "structure": {"cell": {"a": 3.978, "b": 5.927, "c": 13.742}, "sites": [["Sc", "4i", 0, 0, 0.3651], ["Te", "4g", 0, 0.2518, 0], ["Te", "4j", 0.5, 0, 0.2134]], "relaxed_in": "r²SCAN+rVV10", "starting_structure": "a calculated one from the Alexandria database"}, "values": {"resistivity_300K_microohm_cm": 35, "resistivity_by_axis_300K_microohm_cm": {"a": 84, "b": 14, "c": 260}, "resistivity_rise_300K_percent_per_K": 0.35, "resistivity_77K_microohm_cm": 6.2, "resistivity_of_8nm_wire_along_best_of_three_axes_300K_microohm_cm": 17, "current_weighted_mean_free_path_300K_nm": 7.1, "drude_lifetime_300K_fs": 10, "electronic_thermal_conductivity_by_wiedemann_franz_300K_W_per_m_K": 21, "plasma_energy_eV": 3.7, "plasma_energy_by_axis_eV": {"a": 2.5, "b": 5.7, "c": 1.4}, "root_mean_square_fermi_speed_1e6_m_per_s": 0.62, "states_of_both_spins_at_fermi_level_per_eV_per_atom": 0.35, "electron_phonon_coupling_lambda": 0.41, "transport_electron_phonon_coupling": 0.41, "phonon_energy_below_which_half_of_the_transport_coupling_lies_meV": 12, "phonon_energy_below_which_half_of_the_resistivity_at_77K_lies_meV": 10}, "ground_state": {"method": "r²SCAN+rVV10", "program": "dft", "energy_above_hull_meV_per_atom": 56, "magnetic_order": "none"}, "notes_on_the_results": {"notes": ["The values aren't for the structure given, but for the one to which it relaxes again in PBEsol without dispersion forces or spin–orbit coupling, where its volume is 3.9% smaller.", "In μΩ cm, the resistivity is 1207 times the transport coupling, λ_tr, over the square of the plasma energy in eV, times 0.97 for how fully 300 K excites the phonons, and times 0.99 for the rest: the current favours the states that scatter least, and the bands change within kT of the Fermi level. The rise with temperature and the value at 77 K are by Ziman's formula, which at 77 K lay 10 to 80% above the full Boltzmann equation in our tests.", "The wire is a square one along b, the best of three directions at right angles, whose walls scatter every electron diffusely. Wires in other directions may differ: in our two tests on cubic metals, they gave up to 7% more in NiAl, and about twice as much in ReO₃.", "The mean free path isn't scaled to the converged plasma energy, and its convergence with the mesh for the Fermi surface wasn't checked. With an eighth of the points on the mesh for the Fermi surface, the resistivity comes out 2% lower, and changes by up to 2% along single directions, and the wire's differs by 2%. The full mesh's density of states is within 3% of the converged one. The phonons' own mesh wasn't refined. The phonons were calculated directly at none of the wavevectors that would double the primitive cell, so an instability there could be missed."]}, "run_times": {"this_property": ["PBEsol single point, 2 runs (6 atoms): 4 s (60 k-points) and 14 s (588 k-points) on 4 vCPUs (AMD EPYC).", "PBEsol relaxation (6 atoms, 240 k-points, 5 steps): 15 s on 4 vCPUs (AMD EPYC).", "PBEsol relaxation (6 atoms, 588 k-points, 5 steps): 10 s on 16 vCPUs (AMD EPYC).", "PBEsol+SOC DFPT electron–phonon coupling with its ground state, Boltzmann resistivity and Eliashberg equations (6 atoms, 243 k-points, 9-point q-mesh, 4,608-point fine k- and q-mesh): 73 min on 60 vCPUs (Intel Xeon).", "Together these used 73 vCPU-hours."]}}